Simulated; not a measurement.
{"formula": "Sr3Au8Sn3", "space_group": "Pnnm", "property": "electric field gradients and quadrupole couplings", "method": {"name": "r²SCAN", "program": "dft", "known_error": "These runs use's own PAW data, which differ from the ground state's."}, "notes": ["The gradients are for atoms at rest. Vzz is the tensor's principal value of largest size. A coupling is the size of eQVzz/h, for the isotope's tabulated quadrupole moment Q (Stone, IAEA, INDC(NDS)-0833, 2021). A site's number counts its element's sites in the structure's order.", "Spin–orbit coupling is left out, which can move the gradients at and beside Au and Sn. In our tests it moved some heavy elements' by next to nothing, and Bi's in Bi₂Se₃ by over half."], "caution": "Some of these results are doubtful; see the notes after them.", "values": {"sites": {"Sr1": {"Vzz_1e21_V_per_m2": 2.57, "asymmetry": 0.26, "isotope": "87Sr", "quadrupole_coupling_size_MHz": 18.9, "highest_NQR_line_MHz": 3.14}, "Sr2": {"Vzz_1e21_V_per_m2": 1.5, "asymmetry": 0.27, "isotope": "87Sr", "quadrupole_coupling_size_MHz": 11.1, "highest_NQR_line_MHz": 1.83}, "Au1": {"Vzz_1e21_V_per_m2": 15.4, "asymmetry": 0.56, "Vzz_axis": "at 56° to its shortest bond (to Au)", "isotope": "197Au", "quadrupole_coupling_size_MHz": 204, "highest_NQR_line_MHz": 107}, "Au2": {"Vzz_1e21_V_per_m2": 29.3, "asymmetry": 0.54, "Vzz_axis": "at 86° to its shortest bond (to Sn)", "isotope": "197Au", "quadrupole_coupling_size_MHz": 388, "highest_NQR_line_MHz": 203}, "Au3": {"Vzz_1e21_V_per_m2": 16.4, "asymmetry": 0.06, "Vzz_axis": "at 61° to its shortest bond (to Sn)", "isotope": "197Au", "quadrupole_coupling_size_MHz": 216, "highest_NQR_line_MHz": 108}, "Au4": {"Vzz_1e21_V_per_m2": -23.3, "asymmetry": 0.72, "Vzz_axis": "at 17° to its shortest bond (to Sn)", "isotope": "197Au", "quadrupole_coupling_size_MHz": 309, "highest_NQR_line_MHz": 167}, "Sn1": {"Vzz_1e21_V_per_m2": -13.8, "asymmetry": 0.06}, "Sn2": {"Vzz_1e21_V_per_m2": 8.29, "asymmetry": 0.14}}}, "structure": {"cell": {"a": 9.699, "b": 14.358, "c": 4.69}, "sites": [["Sr", "2a", 0, 0, 0], ["Sr", "4g", 0.0054, 0.3038, 0], ["Au", "4g", 0.1961, 0.4972, 0], ["Au", "4g", 0.278, 0.1244, 0], ["Au", "4g", 0.2826, 0.8644, 0], ["Au", "4g", 0.3812, 0.3465, 0], ["Sn", "2d", 0, 0.5, 0.5], ["Sn", "4g", 0.3422, 0.6732, 0]], "relaxed_in": "r²SCAN", "starting_structure": "a measured one from the Crystallography Open Database"}, "ground_state": {"method": "r²SCAN", "program": "dft", "energy_above_hull_meV_per_atom": 0, "magnetic_order": "none"}, "notes_on_the_results": {"notes": ["By Löwdin's projections in the DFT code, Au2's d orbitals hold 9.67 electrons, and dxy + dx²−y² − (dxz + dyz)/2 − dz² is −0.07, with z along the axis of Vzz; Au3's d orbitals hold 9.70 electrons, and dxy + dx²−y² − (dxz + dyz)/2 − dz² is −0.01, with z along the axis of Vzz; Au4's d orbitals hold 9.71 electrons, and dxy + dx²−y² − (dxz + dyz)/2 − dz² is +0.05, with z along the axis of Vzz. These counts move charge from anions to cations, so they compare only between sites with like neighbours, and to about 0.03 electron. A positive imbalance makes Vzz more positive, but uneven p orbitals, which aren't counted, often outweigh it.", "The gradient at Au1, Au2, Au3 and Au4 is less sure than the known error says. Those of linear gold(I) were 11 to 38% too small, and those of square-planar gold(III) up to 1.9 mm/s off, most of all where the measured one is near zero.", "At Sr1, Sr2, Sn1 and Sn2, a coarser mesh of k-points may change the gradient by up to a quarter, or by 0.04 × 10²¹ V/m² where it is small."]}, "run_times": {"this_property": ["r²SCAN single point with electric field gradients (28 atoms, 162 k-points): 3.4 min on 4 vCPUs (Intel Xeon).", "r²SCAN single point with electric field gradients on a coarser k-mesh as a check (28 atoms, 72 k-points): 2.2 min on 4 vCPUs (Intel Xeon).", "r²SCAN single point (28 atoms, 144 k-points): 63 s on 16 vCPUs (AMD EPYC).", "Together these used 39 vCPU-minutes."]}}